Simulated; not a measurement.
{"formula": "C26H30Co2N16O6", "space_group": "P-1", "property": "refractive index and optical absorption", "method": {"name": "r²SCAN+rVV10 by independent particles, moved to HSE06's gap, without excitons, local fields, phonons or spin–orbit coupling", "program": "dft", "known_error": "We have no test on magnets, and in our tests on 54 other crystals with direct gaps over 1.2 eV, it missed the refractive index measured below the gap by 3% on average."}, "notes": ["The onsets share the error of HSE06's gap. In our tests on 44 magnetic insulators of 3d metals, HSE06 missed the measured gap, mostly an edge of absorption, by 0.7 eV on average, and was usually too wide.", "Coordinates of k are in the reciprocal axes of the conventional cell.", "The remaining notes are on the crystal's structure and ground state.", "r²SCAN makes azides too stable beside N₂. So an azide can seem stable though the real one would release energy by giving off N₂.", "Without a U, the gap in r²SCAN+rVV10 of a compound with moments on an open d shell can be several times too narrow.", "r²SCAN+rVV10 can choose the wrong magnetic order, or give one to a crystal that really has none."], "caution": "Some of these results are doubtful; see the notes after them.", "structure": {"cell": {"a": 6.299, "b": 11.83, "c": 11.893, "alpha": 113.8, "beta": 92.69, "gamma": 106.19}, "sites": [["Co", "1a", 0, 0, 0], ["Co", "1d", 0.5, 0, 0], ["C", "2i", 0.007, 0.2378, 0.4498], ["C", "2i", 0.1819, 0.9971, 0.611], ["C", "2i", 0.2321, 0.8332, 0.42], ["C", "2i", 0.2211, 0.3079, 0.8228], ["C", "2i", 0.2774, 0.4055, 0.7839], ["C", "2i", 0.3347, 0.1774, 0.9238], ["C", "2i", 0.3406, 0.5382, 0.1356], ["C", "2i", 0.3634, 0.5405, 0.4395], ["C", "2i", 0.3884, 0.6371, 0.098], ["C", "2i", 0.3849, 0.5817, 0.5678], ["C", "2i", 0.39, 0.2852, 0.8824], ["C", "2i", 0.4526, 0.4102, 0.2315], ["C", "2i", 0.4788, 0.4585, 0.3709], ["O", "2i", 0.1353, 0.1383, 0.9382], ["O", "2i", 0.2075, 0.7216, 0.3406], ["O", "2i", 0.4946, 0.1383, 0.9394], ["N", "2i", 0.0907, 0.6568, 0.83], ["N", "2i", 0.1332, 0.8627, 0.5203], ["N", "2i", 0.1333, 0.7674, 0.8575], ["N", "2i", 0.1797, 0.881, 0.8839], ["N", "2i", 0.3045, 0.0781, 0.1305], ["N", "2i", 0.3311, 0.0758, 0.2303], ["N", "2i", 0.362, 0.0758, 0.3264], ["N", "2i", 0.506, 0.5187, 0.1934], ["H", "2i", -0.0055, 0.332, 0.5116], ["H", "2i", 0.0502, 0.7849, 0.6474], ["H", "2i", 0.0257, 0.0139, 0.6372], ["H", "2i", 0.0467, 0.2498, 0.8067], ["H", "2i", 0.1823, 0.2411, 0.4603], ["H", "2i", 0.1541, 0.427, 0.7365], ["H", "2i", 0.1726, 0.4735, 0.1238], ["H", "2i", 0.2598, 0.5741, 0.3932], ["H", "2i", 0.2946, 0.017, 0.6943], ["H", "2i", 0.2548, 0.6546, 0.0536], ["H", "2i", 0.2809, 0.349, 0.1852], ["H", "2i", 0.2618, 0.0626, 0.5705], ["H", "2i", 0.3371, 0.9202, 0.4121], ["H", "2i", 0.2951, 0.6456, 0.621], ["H", "2i", 0.4345, 0.6452, 0.8055]], "relaxed_in": "r²SCAN+rVV10", "starting_structure": "a measured one from the Crystallography Open Database"}, "values": {"refractive_index_at_long_wavelengths": 1.81, "electronic_permittivity": 3.3, "refractive_index_at_589_nm": 2.05, "refractive_index_at_589_nm_by_polarisation": {"at 47° from c": 1.84, "at 20° from a": 1.89, "at 16° from b": 2.41}, "birefringence_at_long_wavelengths": 0.236, "birefringence_at_589_nm": 0.573, "abbe_number": null, "onset_of_direct_absorption_at_1_per_μm_eV": 2.11, "onset_above_band_gap_eV": 0.02, "onset_of_direct_absorption_at_10_per_μm_eV": 3.97, "direct_absorption_at_589_nm_per_μm": 0, "efficiency_of_an_ideal_solar_cell_0.5_μm_thick_by_direct_absorption_percent": 15.7}, "ground_state": {"method": "r²SCAN+rVV10", "program": "dft", "energy_above_hull_meV_per_atom": 272, "magnetic_order": "ferromagnetic", "kind_of_order_is_decided_in_this_method": false}, "notes_on_the_results": {"notes": ["Every transition is moved up by 1.22 eV, which makes the least direct gap 2.11 eV, as in HSE06. The band gap in HSE06 is 2.08 eV, and without phonons nothing is absorbed between the two.", "The transition across r²SCAN+rVV10's least direct gap, at the zone-boundary point k = (0, 0.5, −0.5), is weak: its Kane energy 2|p|²/m is 0.04 eV, as a mean over polarisations. The first transition at that point whose mean Kane energy is 1 eV or more lies 2.69 eV higher.", "Some polarisation reaches 1 per μm at 2.11 eV, and each has done so by 2.80 eV. But they don't all reach it at once until 3.67 eV.", "Up to 9 eV, the mean ε₂, smoothed by 0.1 eV, has 5 peaks, of which the lowest in energy and the most prominent are 0.90 at 2.3 eV, 4.7 at 6.2 eV, 4.8 at 6.8 eV and 2.7 at 7.4 eV.", "The mean index doesn't rise from 656 nm to 486, where it is 1.91 and 1.63, so it has no Abbe number.", "The mean indices, the absorption, its onsets and the efficiency are from n and k averaged over the three principal polarisations, whose permittivities are the eigenvalues of the complex tensor. The electronic permittivity is the mean of those eigenvalues in the static limit, and so needn't be the mean index squared.", "Sunlight (AM1.5G) offers 12.8 mA/cm² above the band gap of 2.08 eV, of which a film 500 nm thick on a mirror, with no reflection at its front, absorbs 9.6. With only the radiative loss of a perfect absorber with that gap, a film's efficiency would be 15.7%. That is as uncertain as the absorption near the edge.", "The shift exceeds the gap that it corrects, so the strength of the absorption near the edge is uncertain. Where that absorption is strong, the index is uncertain too, even at long wavelengths. In a magnet one shift for all transitions is crude, and those within an ion's own shell, which colour many such crystals, are missing. Local fields would lower the index and the absorption most for light polarised perpendicular to its layers. In our tests on four layered semiconductors, that index less the one within the layers was 0.2 to 0.6 too high, so a large birefringence may be half the real one, and a small one many times too small or of the wrong sign.", "The remaining notes are on the crystal's structure and ground state.", "Its volume ends 7% smaller than in the measured structure from which it began. The calculation leaves out thermal and zero-point expansion.", "The magnetic order is undecided, since the lowest states are too close to rank with confidence."]}, "run_times": {"this_property": ["HSE06 single point with band energies (80 atoms, 12 k-points, bands at 5 k-points, spin-polarised): 2.5 min on 32 vCPUs (AMD EPYC).", "r²SCAN+rVV10 single point with independent-particle optics (80 atoms, 60 k-points, 30-point k-mesh for the optics, 343 bands, k·p interpolation between the k-points, spin-polarised): 3.3 min on 16 vCPUs (AMD EPYC).", "r²SCAN+rVV10 single point with independent-particle optics, with its SCF unconverged (80 atoms, 60 k-points, 1 k-point for the optics, 105 empty bands, spin-polarised): 8.8 min on 16 vCPUs (AMD EPYC).", "r²SCAN+rVV10 single point with independent-particle optics (80 atoms, 60 k-points, 1 k-point for the optics, 105 empty bands, spin-polarised): 9.1 min on 16 vCPUs (AMD EPYC).", "Together these used 7.0 vCPU-hours."]}}